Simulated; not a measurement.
{"formula": "CuFe2O4", "space_group": "Imma", "property": "lattice thermal conductivity", "of": {"temperature_K": 300}, "method": {"name": "the phonons' Boltzmann equation with three-phonon, four-phonon and isotope scattering but none by spins, and wave-like tunnelling between branches, on forces from r²SCAN+U", "program": "The DFT code, phono3py 4.13 and FourPhonon 1.3, with our own scripts for the force constants", "known_error": "In our test of r²SCAN near 300 K on 44 crystals that are bonded in three dimensions, it lay typically 13% above single crystals' measured values and 50% above polycrystals', and one in ten was off by a factor of 2. None of those was a metal or a magnet, or held hydrogen."}, "notes": ["The conductivity is a mean over directions, for the perfect lattice as it is at 0 K, whether or not that survives to this temperature.", "The force constants were fitted to the forces in 100 randomly displaced supercells, with Born charges found by perturbation theory with PBEsol+U, on the crystal as relaxed in that, with a U of 7 eV on Cu and 3.5 eV on Fe.", "The forces are those of the ferrimagnetic state that was calculated, at 0 K. Heat that the spins carry is left out, and so is their scattering of phonons. That scattering would lower the lattice's part, above all where the spins are disordered. In our test at 300 K, MnF₂, MnO and MnTe, and NiO and Fe₂O₃ with a U, came out at 0.7 to 1.4 times their measured conductivities, but Cr₂O₃ at 3.4 times.", "The strongest bonds set the cubic forces' share, which says little of a loosely held atom.", "The carriers' medians are weighted by the heat that each mode carries, and that of the free path needn't be the product of the other two. These medians follow whichever modes still carry the heat, so more scattering can raise them.", "Branches are counted from the lowest at each wavevector.", "The phonons' mesh has 490 wavevectors, and a listed mode's share of the heat is that of all its equivalent wavevectors together. The modes nearest Γ also stand for the longer waves that the mesh misses, so their shares, and those of the lowest frequencies, depend on the mesh.", "Tunnelling between branches is in the conductivity, and is left out of the shares of the heat and of the medians.", "The crystal is taken as perfectly ordered, and any mixing of its elements on one kind of site, as in a solid solution, would usually lower the conductivity, and greatly if their masses differ widely.", "An element's sites are numbered in the order in which the structure lists them.", "The heat capacity and the diffusivity too are the vibrations' alone.", "Wavevectors q are in the reciprocal axes of the conventional cell.", "The remaining notes are on the crystal's structure and ground state.", "r²SCAN binds monovalent Cu in oxides too weakly against divalent Cu and the metal, by about 0.1 eV for each Cu atom in our test against measurement. So it makes Cu₂O unstable against CuO and Cu, though the real one is stable.", "r²SCAN+U can choose the wrong magnetic order, or give one to a crystal that really has none."], "caution": "The crystal's structure or ground state is in some doubt; see the notes after the results.", "structure": {"cell": {"a": 5.76, "b": 5.819, "c": 8.852}, "sites": [["Cu", "4c", 0.25, 0.25, 0.25], ["Fe", "4a", 0, 0, 0], ["Fe", "4e", 0, 0.25, 0.6403], ["O", "8h", 0, 0.0194, 0.2352], ["O", "8i", 0.2361, 0.25, 0.9834]], "relaxed_in": "r²SCAN+U (U = 2.5 eV on Fe)", "starting_structure": "a calculated one from the Open Quantum Materials Database"}, "values": {"conductivity_W_per_m_K": 16, "conductivity_by_axis_W_per_m_K": {"a": 18, "b": 19, "c": 12}, "isotopically_pure_conductivity_W_per_m_K": 16, "conductivity_in_100_nm_grains_W_per_m_K": 8.4, "conductivity_by_axis_within_one_100_nm_grain_W_per_m_K": {"a": 9.1, "b": 11, "c": 5.4}, "frequency_below_which_heat_is_carried_in_100_nm_grains_cm-1": {"50%": 96, "90%": 259}, "percent_of_heat_by_the_lowest_three_branches_in_100_nm_grains": 65, "lattice_thermal_diffusivity_mm2_per_s": 5.4, "isochoric_heat_capacity_MJ_per_m3_K": 3.05, "heat_carriers": {"median_free_path_nm": 110, "median_speed_km_per_s": 3.5, "median_lifetime_ps": 25, "percent_of_heat_capacity_that_carries_half_the_heat": 0.61}, "frequency_below_which_heat_is_carried_cm-1": {"50%": 72, "90%": 188}, "percent_of_heat_by_frequency_cm-1": {"0 to 50": 25, "50 to 100": 49, "100 to 150": 11, "150 to 200": 6, "200 to 250": 3, "250 to 300": 2, "over 300": 4}, "percent_of_heat_by_branch": {"1": 24, "2": 38, "3": 20, "4": 3, "5": 1, "6": 1, "7 to 42": 14}, "modes_that_carry_the_most_heat": [{"branch": 3, "at": "q = (1/7, 0, 0)", "equivalent_wavevectors": 2, "frequency_cm-1": 63, "speed_km_per_s": 7.4, "lifetime_ps": 59, "percent_of_heat": 4.5}, {"branch": 2, "at": "q = (1/7, 1/7, 1/5)", "equivalent_wavevectors": 8, "frequency_cm-1": 56, "speed_km_per_s": 4.0, "lifetime_ps": 66, "percent_of_heat": 4.2}, {"branch": 2, "at": "q = (1/7, 1/7, 0)", "equivalent_wavevectors": 4, "frequency_cm-1": 50, "speed_km_per_s": 4.1, "lifetime_ps": 93, "percent_of_heat": 3.6}, {"branch": 3, "at": "q = (0, 1/7, 0)", "equivalent_wavevectors": 2, "frequency_cm-1": 62, "speed_km_per_s": 7.3, "lifetime_ps": 43, "percent_of_heat": 3.1}, {"branch": 2, "at": "q = (0, 0, 1/5)", "equivalent_wavevectors": 2, "frequency_cm-1": 27, "speed_km_per_s": 3.5, "lifetime_ps": 210, "percent_of_heat": 3.1}, {"branch": 1, "at": "q = (0, 0, 1/5)", "equivalent_wavevectors": 2, "frequency_cm-1": 27, "speed_km_per_s": 3.5, "lifetime_ps": 190, "percent_of_heat": 2.9}, {"branch": 2, "at": "q = (0, 1/7, 0)", "equivalent_wavevectors": 2, "frequency_cm-1": 30, "speed_km_per_s": 3.6, "lifetime_ps": 150, "percent_of_heat": 2.6}, {"branch": 3, "at": "q = (1/7, 0, 1/5)", "equivalent_wavevectors": 4, "frequency_cm-1": 79, "speed_km_per_s": 6.8, "lifetime_ps": 25, "percent_of_heat": 2.6}], "heat_capacity_weighted_anharmonic_linewidth_percent_of_frequency": 1.6, "cubic_forces_at_classical_thermal_displacements_percent_of_harmonic": 18, "four_phonon_percent_of_heat_carrying_phonons_scattering": 7, "tunnelling_percent_of_conductivity": 3}, "measured": ["Measured on CuFe2O4 (phase not stated): thermal conductivity 6.28 W/(m K) (298 K, approximate)."], "ground_state": {"method": "r²SCAN+U", "program": "dft", "energy_above_hull_meV_per_atom": 35, "magnetic_order": "ferrimagnetic"}, "notes_on_the_results": {"notes": ["The conductivity would be 7% higher without four-phonon scattering, and unchanged in the relaxation-time approximation.", "Our own correction for the longest sound waves, which phono3py's mesh samples poorly, gives 17% of the conductivity.", "The grains' walls are taken to scatter every phonon. The conductivity in grains includes 0.52 W/(m K) of tunnelling, which was calculated again with the walls' scattering added to the modes' widths. The values by axis within one grain include tunnelling.", "Tunnelling isn't calculated again for the mean values without four-phonon scattering and with one isotope of each element, but is held at 0.51 W/(m K).", "By the fitted force constants, the lowest optical mode at Γ is 110 cm⁻¹, with 79% of its kinetic energy on Cu and 16% on Fe (12% on Fe1); and the lowest mode of the waves that double the cell, at q = (1/2, 0, 1/2), is 89 cm⁻¹, moving the atoms mostly along c, with 50% of its kinetic energy on Fe (34% on Fe1 and 16% on Fe2), 31% on Cu and 20% on O (11% on O1). A mode can be low because its atoms are heavy, so these shares needn't show which atom is held most loosely.", "A separate calculation of its harmonic spectrum, by frozen waves, found no imaginary mode at its own wavevectors.", "The remaining notes are on the crystal's structure and ground state.", "The crystal has moments on Cu, which has no U, and in our tests on such compounds the gap in r²SCAN+U was typically a third of HSE06's."]}, "run_times": {"this_property": ["Drawing of randomly displaced supercells: 2 s on 4 vCPUs (AMD EPYC).", "r²SCAN+U single point, 104 runs (spin-polarised): from 15 s (42 atoms, 12 k-points) to 76 s (70 atoms, 12 k-points) on 16 vCPUs (AMD EPYC), summing to 60 min.", "PBEsol+U single point, 5 runs (14 atoms, spin-polarised): from 8 s (48 k-points, light settings) to 21 s (245 k-points) on 4 vCPUs (AMD EPYC), summing to 59 s.", "PBEsol+U search for the lowest filling of the orbitals, 2 runs (14 atoms, 16 k-points, spin-polarised, light settings): 6 to 10 s each on 4 vCPUs (AMD EPYC).", "PBEsol+U relaxation (14 atoms, 72 k-points, spin-polarised, 6 steps): 23 s on 4 vCPUs (AMD EPYC).", "PBEsol+U single point with band energies (14 atoms, 245 k-points, bands at 94 k-points, spin-polarised): 14 s on 16 vCPUs (AMD EPYC).", "PBEsol+U single point with band energies, 2 runs (14 atoms, 245 k-points, spin-polarised): 22 s (bands at 11 k-points) and 23 s (bands at 12 k-points) on 4 vCPUs (AMD EPYC).", "PBEsol+U DFPT permittivity and Born charges with their ground state (14 atoms, 5×5×5 k-mesh, further k-points of its own for the field's response, spin-polarised): 30 s on 16 vCPUs (AMD EPYC).", "phono3py and FourPhonon, phonon Boltzmann transport with three-phonon scattering and randomly sampled four-phonon processes, after a fit of force constants to given forces (14 atoms, 490 three-phonon q-points): 4.4 min on 16 vCPUs (AMD EPYC).", "Together these used 18 vCPU-hours."]}}